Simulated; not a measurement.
{"formula": "CaMgAu", "space_group": "Pnma", "property": "relaxed structure and formation energy", "method": {"name": "r²SCAN", "program": "our DFT code", "known_error": "On alloys and other crystals with few anions or none in our tests, it missed measured formation enthalpies by 0.05 eV per atom and volumes by 1.5% on average."}, "notes": ["A learned potential took the relaxation's first steps, and DFT finished it. No distortion of lower symmetry was looked for, except any that an order of spins or orbitals brings, so the crystal may be unstable against one.", "The values with spin–orbit coupling rest on a further run, with no atom moved. All the others leave it out. In our tests on six compounds, our DFT code and VASP differed by 0.01 eV per atom on average in the coupling's effect on the formation energy.", "The hull is built from a list of measured and predicted phases of these elements, in the same method. Most of those were relaxed by a learned potential and then loosely by DFT, which in a few left the potential's cell as it was.", "In our tests the cohesive energies of 22 transition metals missed by 0.4 eV per atom on average, and a compound carries its elements' errors in proportion.", "The states at the Fermi level are averaged over about 0.1 eV.", "The formation energy is relative to fcc Ca, hcp Mg and fcc Au.", "Our list of phases has no other structure of this formula, so none was compared."], "structure": {"cell": {"a": 7.419, "b": 4.382, "c": 8.677}, "sites": [["Ca", "4c", 0.0348, 0.25, 0.1748], ["Mg", "4c", 0.1374, 0.25, 0.5613], ["Au", "4c", 0.2663, 0.25, 0.8737]], "relaxed_in": "r²SCAN", "before_relaxation": {"source": "a calculated one from the Materials Cloud three-dimensional crystals database, as copied in the data set Massive Atomic Diversity", "space_group": "Pnma", "cell": {"a": 7.351, "b": 4.363, "c": 8.575}, "sites": [["Ca", "4c", 0.0341, 0.25, 0.1747], ["Mg", "4c", 0.1391, 0.25, 0.5615], ["Au", "4c", 0.2662, 0.25, 0.8732]]}}, "values": {"formation_energy_eV_per_atom": -0.685, "energy_above_hull_meV_per_atom": 0, "cohesive_energy_eV_per_atom": 3.09, "band_gap_eV": 0.0, "states_at_fermi_level_per_eV_per_atom": 0.47, "unenhanced_sommerfeld_coefficient_mJ_per_K2_per_mol_of_atoms": 1.1, "density_g_per_cm3": 6.15, "volume_Å3_per_atom": 23.51, "magnetic_order": "none", "formation_energy_with_spin_orbit_eV_per_atom": -0.702, "band_gap_with_spin_orbit_eV": 0.0, "states_at_fermi_level_with_spin_orbit_per_eV_per_atom": 0.48, "dimensions_of_bonding": 3, "is_polar": false, "nearest_neighbours_Å": {"Mg–Au": 2.81, "Ca–Au": 3.13}, "neighbours": {"Ca": "5 Au (1 at 3.13 and 4 at 3.16 Å), 6 Mg (4 at 3.42, 1 at 3.44 and 1 at 3.59 Å) and 2 Ca at 3.78 Å", "Mg": "4 Au (1 at 2.81, 2 at 2.82 and 1 at 2.87 Å), 2 Mg at 3.18 Å and 6 Ca (4 at 3.42, 1 at 3.44 and 1 at 3.59 Å) [distorted cuboctahedron]", "Au": "4 Mg (1 at 2.81, 2 at 2.82 and 1 at 2.87 Å) and 5 Ca (1 at 3.13 and 4 at 3.16 Å)"}, "lowest_mixture_of_other_formulas": [{"formula": "Ca2Mg3Au2", "space_group": "C2/m", "share_of_atoms": 0.778, "formation_energy_eV_per_atom": -0.577, "structure_is_from": "Alexandria"}, {"formula": "CaAu", "space_group": "P2_1/m", "share_of_atoms": 0.222, "formation_energy_eV_per_atom": -0.853, "structure_is_by_analogy": true}], "energy_above_that_mixture_meV_per_atom": -46}, "notes_on_the_results": {"notes": ["The relaxed crystal is itself among the listed phases, one from OQMD.", "No lower state came from starting with parallel spins."]}, "run_times": {"relaxation_and_ground_state": ["Our DFT code, r²SCAN single point, 4 runs (12 atoms): from 27 s (108 k-points, light settings) to 2.6 min (108 k-points, spin-polarised, light settings) on 4 vCPUs (Intel Xeon), summing to 4.5 min.", "Our DFT code, r²SCAN single point (12 atoms, 320 k-points): 9 s on 16 vCPUs (AMD EPYC).", "Our DFT code, r²SCAN relaxation, 2 runs (12 atoms, 5 steps): 23 s (144 k-points) and 54 s (320 k-points) on 16 vCPUs.", "Our DFT code, r²SCAN single point with band energies (12 atoms, 168 k-points, bands at 170 k-points): 13 s on 16 vCPUs (AMD EPYC).", "Our DFT code, r²SCAN single point with density of states (12 atoms, 72 k-points, 576-point k-mesh for the density of states): 10 s on 16 vCPUs (AMD EPYC).", "Our DFT code, r²SCAN+SOC single point with density of states (12 atoms, 72 k-points, 576-point k-mesh for the density of states): 3.3 min on 16 vCPUs (Intel Xeon).", "Together these used 1.7 vCPU-hours."]}}